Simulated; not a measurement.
{"guest": "Ti", "face": "Ru(10-15)", "about": "Ti in place of Ru, from the face inwards. That bears on whether it gathers at the face of a growing film of Ru, or is buried in it. The face was cut from the crystal with a = 2.71, c = 4.28 Å. It has narrow (0001) terraces, between steps of both close-packed sorts.", "method": "Plane-wave PAW DFT in VASP 6.6.1, with its usual datasets at 450 eV. rev-vdW-DF2 made the structures, from the proposals of the learned potential PET-MAD. RPBE, BEEF-vdW and r²SCAN+rVV10 are single points on those, with all lengths scaled to each one's own lattice. The face is an ideal one, in a small cell with no other defect, and energies are electronic unless they say otherwise. The slab is Ru78, 9.6 Å thick with its lowest 21 atoms held, in a cell of 1.01 nm² by 23.3 Å. Its k-mesh is 2×3 shifted for structures and 3×4 shifted for energies, which are extrapolated from a Gaussian smearing of 0.2 eV, and have a dipole correction. The slab's runs have no spin, and each state was tested for a magnet from one start in rev-vdW-DF2. Against rev-vdW-DF2's, lengths are +0.9% in RPBE, +0.8% in BEEF-vdW, -0.3% in r²SCAN+rVV10. The guest is counted from solid Ti, and the atom that it replaces from solid Ru.", "search": "One Ru atom was replaced in each of 4 of its planes. At each site, PET-MAD relaxed 32 starts up to 1.5 Å off the site, and DFT the lowest one or two that stayed within 2.4 Å of it and left the other atoms on theirs. Any structure in which whole planes of the film had slid was set aside, even if lower, since these values are for the unfaulted film. The guest may be lower between the atoms, on top of the face, or where a neighbour has filled the site, none of which is sought here, and nor is any barrier.", "known_errors": ["Our check against measurements, mostly quoted ones, had only lone atoms in pure metals, with no halogen and only two on a lattice site. It added the interstitials' zero-point energies. For the deepest H's energy against the enthalpy of solution in the bulk, in 14 cases (H), rev-vdW-DF2 was off by a mean 0.11 eV (24% of their mean size), and by 21% in the changes between them, which met our mark. The first figure is 42% in RPBE, 52% in BEEF-vdW and 23% in r²SCAN+rVV10. For the face's state against the deepest, beside the enthalpy of segregation, in 15 cases (C, S, Si and H), rev-vdW-DF2 was off by a mean 0.29 eV (23% of their mean size), and by 56% in the changes between them, which missed our mark. The first figure is 25% in RPBE, 25% in BEEF-vdW and 30% in r²SCAN+rVV10. Those on a lattice site were off by 0.70 eV (50%) and 0.75 eV (79%), against measurements that we had marked beforehand as weak.", "In random samples, the differences between a case's states and tops moved by a mean 0.01 eV (1% of their mean size) and at most 0.10 eV, in 174 cases, with two more k-points each way in rev-vdW-DF2. Lone atoms' formation energies then moved by a mean 0.01 eV (1% of their mean size) and at most 0.14 eV, in 171 cases. The Bader charges' grid wasn't tested.", "Our DFT code, a second code with its own datasets, differed on the energies between states and tops by a mean 0.02 eV (1% of their mean size) and at most 0.14 eV, in 122 cases, and in r²SCAN+rVV10 by a mean 0.02 eV (1% of their mean size) and at most 0.15 eV, in 122 cases. It didn't repeat the formation energies.", "On lattice sites, a larger slab moved those differences in rev-vdW-DF2 by a mean 0.11 eV (13% of their mean size) and at most 0.53 eV, in 18 cases, and the formation energies by a mean 0.09 eV (5% of their mean size) and at most 0.59 eV, in 20 cases.", "Between the atoms, a larger slab moved those differences in rev-vdW-DF2 by a mean 0.08 eV (4% of their mean size) and at most 0.37 eV, in 9 cases, and the formation energies by a mean 0.05 eV (4% of their mean size) and at most 0.20 eV, in 9 cases.", "With three times the starts, on the same potential, 1 of 119 states and 1 of 15 tops were new or over 0.05 eV lower."], "sites": [{"site_under_the_outermost_atoms_Å": 0.0, "the_guest_lies": "in the site", "formation_energy_eV": {"rev-vdW-DF2": -1.66, "RPBE": -1.46, "BEEF-vdW": -1.5, "r²SCAN+rVV10": -1.73, "range": "0.27 eV, 17% of their mean size", "signs": "agree"}, "energy_over_that_at_3.9_Å_eV": {"rev-vdW-DF2": -0.44, "RPBE": -0.29, "BEEF-vdW": -0.29, "r²SCAN+rVV10": -0.43, "range": "0.15 eV, 41% of their mean size", "signs": "agree"}, "in_rev-vdW-DF2": {"move_off_the_site_Å": 0.15, "height_over_the_clean_face's_outermost_atoms_Å": 0.03, "nearest_neighbours_Å": {"Ru": [2.55, 2.55, 2.56, 2.74, 2.75, 2.78, 2.79]}, "bader_charge_e": 1.15, "largest_move_of_a_film_atom_Å": 0.05, "it_and_its_neighbours_Å": "Ti 0.00 0.00 0.03; Ru -1.55 1.20 -1.59; Ru -1.26 -1.51 -1.59; Ru 0.82 0.09 -2.39; Ru -0.14 2.74 0.01; Ru 0.45 -2.71 0.01; Ru 2.43 -1.11 -0.75; Ru 2.14 1.61 -0.75"}}, {"site_under_the_outermost_atoms_Å": 0.8, "the_guest_lies": "in the site", "formation_energy_eV": {"rev-vdW-DF2": -1.65, "RPBE": -1.51, "BEEF-vdW": -1.55, "r²SCAN+rVV10": -1.74, "range": "0.23 eV, 14% of their mean size", "signs": "agree"}, "energy_over_that_at_3.9_Å_eV": {"rev-vdW-DF2": -0.43, "RPBE": -0.34, "BEEF-vdW": -0.34, "r²SCAN+rVV10": -0.44, "range": "0.10 eV, 26% of their mean size", "signs": "agree"}, "in_rev-vdW-DF2": {"move_off_the_site_Å": 0.14, "height_over_the_clean_face's_outermost_atoms_Å": -0.62, "nearest_neighbours_Å": {"Ru": [2.61, 2.62, 2.67, 2.68, 2.68, 2.73, 2.73, 2.75, 2.75]}, "bader_charge_e": 1.24, "largest_move_of_a_film_atom_Å": 0.04, "it_and_its_neighbours_Å": "Ti 0.00 0.00 -0.62; Ru -2.28 1.10 0.00; Ru -2.00 -1.57 0.00; Ru 0.72 0.08 -3.19; Ru -1.60 1.18 -2.42; Ru -1.31 -1.50 -2.42; Ru 2.34 -1.12 -1.49; Ru 2.04 1.59 -1.49; Ru -0.33 2.73 -0.75; Ru 0.26 -2.74 -0.76"}}, {"site_under_the_outermost_atoms_Å": 2.3, "the_guest_lies": "in the site", "formation_energy_eV": {"rev-vdW-DF2": -1.59, "RPBE": -1.52, "BEEF-vdW": -1.58, "r²SCAN+rVV10": -1.71, "range": "0.19 eV, 12% of their mean size", "signs": "agree"}, "energy_over_that_at_3.9_Å_eV": {"rev-vdW-DF2": -0.37, "RPBE": -0.35, "BEEF-vdW": -0.37, "r²SCAN+rVV10": -0.42, "range": "0.07 eV, 19% of their mean size", "signs": "agree"}, "in_rev-vdW-DF2": {"move_off_the_site_Å": 0.04, "height_over_the_clean_face's_outermost_atoms_Å": -2.26, "nearest_neighbours_Å": {"Ru": [2.49, 2.5, 2.56, 2.69, 2.69, 2.71, 2.72, 2.72, 2.73, 2.73, 2.77, 2.77]}, "bader_charge_e": 1.29, "largest_move_of_a_film_atom_Å": 0.07, "it_and_its_neighbours_Å": "Ti 0.00 0.00 -2.26; Ru 0.12 -1.34 -0.16; Ru -0.17 1.34 -0.16; Ru 2.14 0.23 -0.88; Ru -1.63 1.19 -4.03; Ru -1.34 -1.51 -4.03; Ru 2.04 1.59 -3.09; Ru 2.33 -1.13 -3.09; Ru 0.71 0.07 -4.88; Ru 0.29 -2.71 -2.29; Ru -0.30 2.72 -2.29; Ru -2.39 1.11 -1.42; Ru -2.10 -1.60 -1.42"}}, {"site_under_the_outermost_atoms_Å": 3.9, "the_guest_lies": "in the site", "formation_energy_eV": {"rev-vdW-DF2": -1.22, "RPBE": -1.17, "BEEF-vdW": -1.21, "r²SCAN+rVV10": -1.3, "range": "0.13 eV, 11% of their mean size", "signs": "agree"}, "in_rev-vdW-DF2": {"move_off_the_site_Å": 0.04, "height_over_the_clean_face's_outermost_atoms_Å": -3.85, "nearest_neighbours_Å": {"Ru": [2.65, 2.68, 2.68, 2.69, 2.69, 2.71, 2.72, 2.72, 2.73, 2.73, 2.73, 2.73]}, "bader_charge_e": 1.29, "largest_move_of_a_film_atom_Å": 0.05, "it_and_its_neighbours_Å": "Ti 0.00 0.00 -3.85; Ru 2.19 0.24 -2.39; Ru -0.18 1.33 -1.54; Ru 0.10 -1.35 -1.53; Ru -1.63 1.18 -5.63; Ru -1.34 -1.50 -5.63; Ru 0.71 0.07 -6.47; Ru 2.04 1.59 -4.69; Ru 2.34 -1.12 -4.69; Ru -2.38 1.10 -3.09; Ru -0.32 2.71 -3.88; Ru -2.08 -1.58 -3.09; Ru 0.27 -2.71 -3.88"}}], "run_times": ["rev-vdW-DF2 single points on a crystal at several volumes in VASP, 2 runs (2 atoms): 370 to 539 s each on 16 vCPUs (AMD EPYC).", "RPBE single points on a crystal at several volumes in VASP, 2 runs (2 atoms): 45 to 63 s each on 16 vCPUs (AMD EPYC).", "BEEF-vdW single points on a crystal at several volumes in VASP, 2 runs (2 atoms): 384 to 542 s each on 16 vCPUs (AMD EPYC).", "r²SCAN+rVV10 single points on a crystal at several volumes in VASP, 2 runs (2 atoms): 132 to 160 s each on 16 vCPUs (AMD EPYC).", "a search with the learned potential PET-MAD, 5 runs (78 atoms): 48 to 87 s each on 16 vCPUs (AMD EPYC).", "rev-vdW-DF2 relaxation of a slab in VASP, with the learned potential PET-MAD choosing the steps, 6 runs (78 atoms): 1,913 to 2,507 s each on 16 vCPUs (AMD EPYC, Intel Xeon).", "rev-vdW-DF2 single point on a slab in VASP, with Bader's charges by critic2, 5 runs (78 atoms): 1,188 to 2,621 s each on 16 vCPUs (AMD EPYC, Intel Xeon).", "RPBE, BEEF-vdW and r²SCAN+rVV10 single points on a slab in VASP, 5 runs (78 atoms): 5,253 to 9,181 s each on 16 vCPUs (AMD EPYC, Intel Xeon).", "rev-vdW-DF2 test for spin in VASP, 5 runs (78 atoms): 2,540 to 4,786 s each on 16 vCPUs (AMD EPYC)."]}